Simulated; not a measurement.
{"property": "core-level binding energies and their shifts (XPS)", "surface": "bare Pd(111)", "species": "GaEt3 (triethylgallium), after a reaction on the surface. It is split into C2H5Ga (bonded to the surface's Pd) and 2 × C2H5 (bonded to the surface's Pd). Within the adsorbate 2 Ga–C bonds opened.", "structure_from": "r²SCAN+rVV10 in our DFT code relaxed it, after a search with a learned potential. That search was for the whole adsorbate and met this product on the way, so other products may lie lower, and the barrier to it wasn't calculated. In that functional it lies at -3.62 eV from the clean slab and the free adsorbate.", "series": ["Core levels of the products of the adsorption of GaEt3 on the close-packed faces of bare metals, changing the metal"], "slab": "The slab was cut from the bulk crystal, with 4 atomic layers. The lowest 2 are held at the bulk's places. Here its cell has 64 Pd, Ga, 6 C and 15 H in all, on 1.05 nm², which makes 0.95 of the added species per nm².", "definition": "A binding energy is the energy that takes one electron out of that atom's core shell, with the other electrons relaxed and the nuclei held, as in the main line of an X-ray photoelectron spectrum (XPS). It counts from the Fermi level. For a shift from a gas, the clean face's work function is added. A shift is this line less the other, so that a positive one is a higher binding energy. Its initial-state part is the change in the depth of the shell's Kohn–Sham level without a hole, and its final-state part is the rest, which is negative where the hole is better screened. Satellites, multiplets and vibrations are left out.", "method": "Plane-wave PAW DFT in VASP 6.6.1, in r²SCAN, RPBE and PBEsol, all on that one structure, with a cutoff of 450 eV, real-space projectors, Gaussian smearing of 0.15 eV, a shifted 3×3 mesh, and the Coulomb kernel cut off across the vacuum. The PAW files are Pd, Ga_d, C and H. Each energy is the difference of two self-consistent total energies, with and without the hole (ΔSCF). The hole is spherical and has no spin, and the rest of the core is frozen. The runs have no spin. The electron goes to the Fermi level. Our own classical correction, for a charge and its mirror image with the calculated dipole, takes out the repulsion of the hole's periodic images. Charges are Bader's, from critic2, and count the hole's own. They're only a rough guide to a shift, since a hole makes its atom's basin swell, and the border between two atoms of one element moves easily. So a species' gain of Bader electrons overstates what the hole draws from the slab, most of all where its atom is bonded to the surface. A bond here is a distance within about 0.4 Å of the sum of two covalent radii.", "scale": "The calculation gives only differences, so each functional is made to match one measured line of each element, which no shift depends on: Ga 2p3/2 at 1116.4 eV from the Fermi level in gallium (as given by the X-Ray Data Booklet); C 1s at 290.84 eV in CH4 gas (as given by Wang and Chong, 2025); Pd 3d5/2 at 335.08 eV from the Fermi level in palladium (as given by NIST Technical Note 1289).", "known_errors": "Our lab check was on faces of metals, clean and with atoms or small molecules. r²SCAN missed 19 measured shifts of the substrate's own top atoms by 0.07 eV on average, or 20% of their mean size (RPBE by 0.06 eV and PBEsol by 0.06 eV), and by 0.1 at most, and had the right sign in 15 of the 15 of 0.2 eV or more. It missed 34 binding energies by 0.20 eV on average, or 0.05% (RPBE by 0.26 eV and PBEsol by 0.27 eV), and by 0.7 at most. In a change of those from one species or surface to another it missed by 0.29 eV, or 23% of the changes' mean size. That met our own marks. It had no case like this one, with such a species on this sort of substrate, so these values' errors may be larger. The scale of Ga is set in a metallic crystal, and carries over to other materials less well. On such scales r²SCAN's binding energies of gases were off from measurements by -0.1 to +0.1 eV for Sn, -1.2 to -0.3 eV for Ti, -1.1 to -0.3 eV for Cr, +0.3 to +0.4 eV for Fe and +0.2 to +0.9 eV for Co (at most 0.3%), and no other element was tested. A distance between such a line and another element's has that error too, and shifts between like compounds should be surer. On the molecules by which we chose the PAW files, r²SCAN's shifts differed on average from those of all-electron PySCF, whose whole core relaxes, by 0.04 eV for Ga (2%; 4 molecules; 0.29 eV in the final-state part alone), 0.05 eV for C (1%; 10 molecules; 0.03 eV in the final-state part alone) and 0.12 eV for Pd (in a shift of only 0.0; 2 molecules; 0.01 eV in the final-state part alone). In tests on Al, Cu or Ru, a line moved by 0.02 eV on average and 0.07 at most with the holes twice as far apart, at the same coverage (6 holes, in PBEsol); by 0.01 eV on average and 0.02 at most with a finer k-mesh (6 holes, in PBEsol); by 0.04 eV on average and 0.14 at most with a cutoff of 600 eV and exact projectors (6 holes, in r²SCAN). At the top of a tall species the holes' distance moved one by 0.11 eV. No thicker slab of a metal was tested. No shift of a surface species from a free molecule was checked against measurements, and such a one also has the error of the face's vacuum level. The lines are for this coverage, and include the field of the species in the other cells. In three PBEsol tests outside metals, a quarter of the coverage moved a line by 0.14 to 0.37 eV, or 14 to 27% of the species' change to the vacuum level. A line also depends on its structure: bonds 0.02 Å shorter moved one molecule's Hf 4f by 0.22 eV.", "substrate": {"about": "Its own lines are of a hole in a supercell of 64 atoms of the bulk crystal, at the slab's calculated lattice. The scales' crystals have lattices of their own, so even a pure metal's line can differ a little from the one that sets its scale.", "binding_energy_eV": {"Pd 3d5/2": {"r²SCAN": 335.09, "RPBE": 335.09, "PBEsol": 335.09}}, "clean_face's_work_function_eV": {"r²SCAN": 5.28, "RPBE": 5.08, "PBEsol": 5.4}, "work_function_with_the_species_in_r²SCAN_eV": 4.25}, "lines": [{"line": "Ga 2p3/2", "atom": "Ga1", "which_is": "Ga in C2H5Ga, bonded to C, and to 3 Pd of the surface", "atoms_like_it_with_itself": 1, "bond_lengths_ang": {"C": [1.97], "surface Pd": [2.39, 2.42, 2.45]}, "height_over_the_clean_face's_outermost_heavy_atom_ang": 1.8, "binding_energy_eV": {"r²SCAN": 1116.19, "RPBE": 1116.22, "PBEsol": 1116.17}, "shifts": [{"from": "free GaEt3's Ga bonded to 3 C", "eV": {"r²SCAN": -1.29, "RPBE": -1.32, "PBEsol": -1.1}, "initial-state_part_in_r²SCAN_eV": 1.68, "final-state_part_in_r²SCAN_eV": -2.97}], "in_r²SCAN": {"bader_charge_without_and_with_the_hole_e": [0.88, 0.88], "species'_gain_of_bader_electrons_with_the_hole": 0.99, "correction_for_the_hole's_images_already_included_eV": 0.0}}, {"line": "C 1s", "atom": "C2", "which_is": "C in C2H5, bonded to 2 H and C, and to Pd of the surface", "atoms_like_it_with_itself": 2, "bond_lengths_ang": {"H": [1.09, 1.1], "C": [1.51], "surface Pd": [2.05]}, "height_over_the_clean_face's_outermost_heavy_atom_ang": 2.2, "binding_energy_eV": {"r²SCAN": 283.17, "RPBE": 283.23, "PBEsol": 283.27}, "shifts": [{"from": "free GaEt3's C bonded to 2 H, C and Ga", "eV": {"r²SCAN": -1.03, "RPBE": -1.14, "PBEsol": -0.94}, "initial-state_part_in_r²SCAN_eV": 1.96, "final-state_part_in_r²SCAN_eV": -2.99}], "in_r²SCAN": {"bader_charge_without_and_with_the_hole_e": [-0.07, -1.05], "species'_gain_of_bader_electrons_with_the_hole": 0.85, "range_of_the_like_atoms'_initial-state_shifts_from_this_one_eV": [0.0, 0.06], "correction_for_the_hole's_images_already_included_eV": -0.01}}, {"line": "C 1s", "atom": "C3", "which_is": "C in C2H5Ga, bonded to 2 H, C and Ga", "atoms_like_it_with_itself": 1, "bond_lengths_ang": {"H": [1.09, 1.09], "C": [1.53], "Ga": [1.97]}, "height_over_the_clean_face's_outermost_heavy_atom_ang": 3.8, "binding_energy_eV": {"r²SCAN": 283.74, "RPBE": 283.83, "PBEsol": 283.81}, "shifts": [{"from": "free GaEt3's C bonded to 2 H, C and Ga", "eV": {"r²SCAN": -0.46, "RPBE": -0.54, "PBEsol": -0.4}, "initial-state_part_in_r²SCAN_eV": 1.69, "final-state_part_in_r²SCAN_eV": -2.15}], "in_r²SCAN": {"bader_charge_without_and_with_the_hole_e": [-0.36, -1.15], "species'_gain_of_bader_electrons_with_the_hole": 0.81, "correction_for_the_hole's_images_already_included_eV": -0.1}}, {"line": "C 1s", "atom": "C4", "which_is": "C in C2H5, bonded to 3 H and C", "atoms_like_it_with_itself": 2, "bond_lengths_ang": {"H": [1.09, 1.1, 1.1], "C": [1.51]}, "height_over_the_clean_face's_outermost_heavy_atom_ang": 2.9, "binding_energy_eV": {"r²SCAN": 283.97, "RPBE": 284.0, "PBEsol": 283.89}, "shifts": [{"from": "free GaEt3's C bonded to 3 H and C", "eV": {"r²SCAN": -1.07, "RPBE": -1.2, "PBEsol": -1.06}, "initial-state_part_in_r²SCAN_eV": 1.31, "final-state_part_in_r²SCAN_eV": -2.38}], "in_r²SCAN": {"bader_charge_without_and_with_the_hole_e": [-0.02, -1.12], "species'_gain_of_bader_electrons_with_the_hole": 0.62, "correction_for_the_hole's_images_already_included_eV": -0.04}}, {"line": "C 1s", "atom": "C5", "which_is": "C in C2H5Ga, bonded to 3 H and C", "atoms_like_it_with_itself": 1, "bond_lengths_ang": {"H": [1.09, 1.09, 1.09], "C": [1.53]}, "height_over_the_clean_face's_outermost_heavy_atom_ang": 4.1, "doubt": "The hole draws much of an electron from the slab, although it lies over 4 Å above the surface. That state may be weak in a spectrum, whose main line would then lie higher.", "binding_energy_eV": {"r²SCAN": 284.68, "RPBE": 284.75, "PBEsol": 284.6}, "shifts": [{"from": "free GaEt3's C bonded to 3 H and C", "eV": {"r²SCAN": -0.36, "RPBE": -0.44, "PBEsol": -0.35}, "initial-state_part_in_r²SCAN_eV": 1.3, "final-state_part_in_r²SCAN_eV": -1.66}], "in_r²SCAN": {"bader_charge_without_and_with_the_hole_e": [0.01, -1.11], "species'_gain_of_bader_electrons_with_the_hole": 0.66, "correction_for_the_hole's_images_already_included_eV": -0.17}}, {"line": "Pd 3d5/2", "atom": "Pd6", "which_is": "surface Pd bonded to 9 Pd, and to C of the species", "atoms_like_it_with_itself": 2, "bond_lengths_ang": {"Pd": "2.74 to 2.90", "species C": [2.05]}, "height_over_the_clean_face's_outermost_heavy_atom_ang": 0.2, "binding_energy_eV": {"r²SCAN": 335.93, "RPBE": 335.82, "PBEsol": 335.77}, "shifts": [{"from": "the substrate's own line", "eV": {"r²SCAN": 0.85, "RPBE": 0.74, "PBEsol": 0.68}, "initial-state_part_in_r²SCAN_eV": 0.31, "final-state_part_in_r²SCAN_eV": 0.54}], "in_r²SCAN": {"bader_charge_without_and_with_the_hole_e": [0.07, 0.21], "correction_for_the_hole's_images_already_included_eV": 0.0}}, {"line": "Pd 3d5/2", "atom": "Pd7", "which_is": "surface Pd bonded to 9 Pd, and to Ga of the species", "atoms_like_it_with_itself": 3, "bond_lengths_ang": {"Pd": "2.72 to 2.82", "species Ga": [2.42]}, "height_over_the_clean_face's_outermost_heavy_atom_ang": 0.0, "binding_energy_eV": {"r²SCAN": 335.43, "RPBE": 335.37, "PBEsol": 335.33}, "shifts": [{"from": "the substrate's own line", "eV": {"r²SCAN": 0.35, "RPBE": 0.28, "PBEsol": 0.24}, "initial-state_part_in_r²SCAN_eV": -0.08, "final-state_part_in_r²SCAN_eV": 0.43}], "in_r²SCAN": {"bader_charge_without_and_with_the_hole_e": [-0.16, 0.06], "range_of_the_like_atoms'_initial-state_shifts_from_this_one_eV": [-0.08, 0.05], "correction_for_the_hole's_images_already_included_eV": 0.0}}], "agreement_of_the_functionals": {"shifts_whose_sign_they_agree_on": 7, "shifts_whose_sign_they_disagree_on": 0, "their_mean_span": "0.15 eV, or 20% of the shifts' mean size"}, "clean_face's_top_atoms'_binding_energies_in_r²SCAN_eV": ["Pd bonded to 9 Pd, 0.0 Å deep: 334.83", "Pd bonded to 12 Pd, 2.2 Å deep: 335.02"], "structure": {"about": "In Å, with z along the outward normal. The atoms with lines are numbered, and the rest of the species and the slab's nearest atoms follow.", "cell_ang": [[11.004, 0.0, 0.0], [-5.502, 9.529, 0.0], [0.0, 0.0, 22.0]], "atoms": ["Ga1 0.00 0.00 0.00", "C2 -1.34 -4.54 0.35", "C3 0.25 -0.08 1.95", "C4 -0.11 -3.99 1.04", "C5 1.66 -0.55 2.27", "Pd6 -2.86 -1.66 -1.60", "Pd7 -1.46 0.73 -1.78", "H 0.81 -4.41 0.63", "H -0.05 -2.90 0.96", "H -0.13 -4.24 2.11", "H -2.27 -4.12 0.73", "H -1.39 -5.63 0.42", "C -3.68 -0.28 0.98", "C -3.19 -1.59 0.43", "H -4.64 0.02 0.53", "H -3.86 -0.38 2.06", "H -2.97 0.53 0.83", "H -2.21 -1.88 0.83", "H -3.90 -2.41 0.59", "H 1.86 -1.55 1.87", "H 2.41 0.12 1.83", "H 1.83 -0.59 3.34", "H 0.05 0.93 2.33", "H -0.51 -0.75 2.37", "Pd -1.43 -4.09 -1.64", "Pd 1.36 0.73 -1.83", "Pd -0.07 -1.70 -1.77", "Pd -4.20 0.72 -1.81", "Pd 1.32 -4.06 -1.81", "Pd -2.81 3.10 -1.81", "Pd -5.58 -1.68 -1.82", "Pd -5.55 3.08 -1.83", "Pd -0.06 3.10 -1.79", "Pd -4.18 -4.06 -1.82", "Pd -2.81 1.50 -4.07", "Pd -1.45 -0.89 -4.02", "Pd -0.07 1.50 -4.07", "Pd 2.69 3.08 -1.83", "Pd -4.18 -0.89 -4.04", "Pd -2.80 -3.26 -4.00", "Pd 4.07 0.70 -1.81"]}, "run_times": ["the ground state of a slab in VASP, in PBEsol and then RPBE and then r²SCAN (86 atoms): 2,212 s on 16 vCPUs (Intel Xeon).", "a core hole of a slab in VASP, in PBEsol and then RPBE and then r²SCAN, 7 runs (86 atoms): 1,901 to 2,562 s each on 16 vCPUs (AMD EPYC, Intel Xeon)."]}